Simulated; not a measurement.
{"step": "SiBrI* → SiI* + Br*", "face": "tetragonal MoSi₂(110)", "about": "Part of a network of reactions for the thermal atomic layer deposition of MoSi2 on itself. The slab was cut from the crystal at rev-vdW-DF2's lattice (a = 3.215, c = 7.867 Å), and is 6.8 Å thick, with its lowest 50% of atoms held and Mo and Si outermost. In rev-vdW-DF2 its surface energy is 8% above that of the lowest face that was tried, (112), at chemical potentials midway between those of the film's equilibria with its two neighbouring solids. In rev-vdW-DF2's tests of this slab with Cl, CO and an adatom, a finer k-mesh than the energies' moved an energy of adsorption by up to 0.005 eV (0.2%), a wider cell (where the site was the same) by 0.007 eV (0.3%), and more held layers by 0.04 eV (2.1%), where the percentages are of those energies' mean size. The film is taken to be this form of the crystal, though it may grow in another, or be amorphous.", "method": "Plane-wave PAW DFT in our DFT code. rev-vdW-DF2 made the structures and vibrations, from starts that learned potentials proposed, and r²SCAN+rVV10, optB88-vdW and RPBE are single points on those structures. optB88-vdW is close kin to rev-vdW-DF2, so their agreement shows little, and RPBE has no dispersion, so it binds large fragments too weakly. A star marks what is adsorbed. Each fragment is alone in its cell on a clean face, where a film that grows is crowded and rough. Energies are electronic, with no zero-point energy unless they say so. The slab is Mo28Si56, with its lowest 42 atoms held, in a cell of 1.25 nm² by 22.5 Å, with a dipole correction. Its k-mesh is 2×2 shifted for structures and 3×3 for energies, which are extrapolated from a Gaussian smearing of 0.2 eV. Each energy had a search for lower electronic states. rev-vdW-DF2's also tested for a magnet, and the other methods have spin only where it found one. Wavenumbers are with the slab held still, so by the reduced mass the stretch of a bond to one of its atoms is too low, by up to about half where that atom is much the lighter. Reactants and products are each at their lowest found, and apart, from runs that aren't among those timed here. Atoms count as bonded within 1.22 times the sum of their covalent radii plus 0.1 Å, and hollows of different stacking aren't told apart.", "search": "The learned potential PET-MAD began 18 scans and 40 guesses with the bonds half made, and refined the lowest, which it also tried at 24 other places. Another learned potential climbed from 32 copies of the lowest tops. DFT tried 3 of the lowest paths, and a lower one may exist. Moves between sites and conformers are taken to be faster than the step. One calculator jumped between all these structures, which is the likely cause of any warning on its trajectory's energy.", "known_errors": ["Against 15 barriers of small molecules on Ru, Rh, Ir and NiAl, derived from measurements (three are those of functionals that match molecular beams, one of them RPBE), the mean absolute error was 0.41 eV (46% of the mean size) in rev-vdW-DF2, 0.50 (55%) in r²SCAN+rVV10, 0.35 (39%) in optB88-vdW and 0.16 (18%) in RPBE. On average rev-vdW-DF2 put the 7 from the gas 0.56 eV (77%) too low, the 5 splittings on the surface 0.29 eV (31%) too low and the 3 recombinations 0.28 eV (22%) too high. In rev-vdW-DF2, 29 differences between them of over 0.2 eV (0.87 on average) were 58% off, and 86% had the right sign. So rev-vdW-DF2 missed our pass mark (0.2 eV and 25%, with differences under 50% off and 85% right in sign). RPBE met it. Trends between faces are barely tested. No measured case had a halogen, a precursor or a large ligand, or was on Mo or a silicide.", "A random 162 steps were searched again on PET-MAD alone, about three times as hard and from another seed. In rev-vdW-DF2 its top was over 0.1 eV lower (about 14% of a typical barrier) in 24, and that much higher in 11. Only 10 of the lower ones were converged saddles that lead to the products, and those were at most 0.5 eV lower.", "As a test of the program alone, VASP made r²SCAN+rVV10 single points on the same structures for 1099 steps of smaller fragments without spin. Its barriers differed from our DFT code's by a mean 0.004 eV (0.6% of their mean size), and by at most 0.03."], "outcome": "On the lowest proposed path DFT found no saddle, and its start relaxed straight to the products. The top is no stationary point: DFT relaxed it with its reacting coordinates held where PET-MAD's path was highest, and with springs on any other bond within the adsorbate that was about to part.", "top_above_the_reactants_eV": {"rev-vdW-DF2": 0.0, "r²SCAN+rVV10": -0.04, "optB88-vdW": 0.02, "RPBE": 0.06, "range": "0.10 eV, of values near zero (0.06 eV without RPBE)"}, "reaction_energy_eV": {"rev-vdW-DF2": -0.15, "r²SCAN+rVV10": -0.25, "optB88-vdW": -0.16, "RPBE": -0.21, "range": "0.10 eV, 52% of their mean size (0.10 eV without RPBE)", "signs": "agree"}, "rates": {"about": "By transition-state theory, at kT/h over the highest in free energy of the top and the two sides, with no tunnelling, diffusion or count of equivalent paths. Where two fragments meet, a constant is per site, and is to be multiplied by both coverages. The adsorbate's atoms vibrate harmonically on a rigid slab, with imaginary modes and those under 50 cm⁻¹ raised to that, which understates the entropy of what is loosely bound.", "°C": [200, 300, 400], "forward": {"rev-vdW-DF2_zero_point_change_to_the_top_eV": 0.0, "rev-vdW-DF2_prefactor_over_the_top_at_300_°C_per_s": "1.6e+12", "log10_rate_constant_per_s": {"rev-vdW-DF2": [12.3, 12.3, 12.3], "r²SCAN+rVV10": [12.7, 12.6, 12.6], "optB88-vdW": [12.0, 12.0, 12.1], "RPBE": [11.6, 11.7, 11.8], "range": [1.1, 0.9, 0.8], "range_without_RPBE": [0.7, 0.6, 0.5]}}, "backward": {"rev-vdW-DF2_zero_point_change_to_the_top_eV": 0.0, "rev-vdW-DF2_prefactor_over_the_top_at_300_°C_per_s": "1.0e+12", "log10_rate_constant_per_s": {"rev-vdW-DF2": [10.5, 10.7, 10.9], "r²SCAN+rVV10": [9.8, 10.2, 10.5], "optB88-vdW": [10.1, 10.4, 10.7], "RPBE": [9.1, 9.6, 10.0], "range": [1.4, 1.1, 0.9], "range_without_RPBE": [0.7, 0.5, 0.4]}}}, "in_rev-vdW-DF2": {"apart": {"SiBrI*": "Br to 1 Mo; Si to 1 Mo and 2 Si; I to 1 Mo", "Br*": "Br to 1 Mo", "SiI*": "Si to 2 Mo and 2 Si; I to 1 Mo"}, "along_the_path": {"top": {"eV_against_the_top_on_the_structures_mesh": 0.0, "parting_Br1–Si2_Å": 2.97, "bonded": "Br to 1 Mo; Si to 2 Mo and 2 Si; I to 1 Mo"}, "after": {"eV_against_the_top_on_the_structures_mesh": -0.17, "parting_Br1–Si2_Å": 3.8, "bonded": "Br to 1 Mo; Si to 2 Mo and 2 Si; I to 1 Mo"}}, "at_the_top": {"bonds_to_the_slab_Å": {"Br1–Mo(s)": [2.64], "Si2–Si(s)": [2.29, 2.4], "Si2–Mo(s)": [2.82, 3.03], "I3–Mo(s)": [2.87]}, "own_bonds_Å": {"Si2–I3": 2.69}, "bader_charge_e": -0.55, "bader_charges_e": {"Br1": -0.48, "Si2": 0.25, "I3": -0.31}, "work_function_eV": {"clean": 4.45, "with_it": 4.79}, "d_band_centre_of_the_bonded_atoms_when_clean_eV": -0.11, "largest_move_of_a_slab_atom_Å": 0.21, "wavenumbers_cm-1": "34 42 61 72 101 143 181 213 318", "structure_Å": "Br1 0.00 0.00 2.48; Si2 2.87 -0.42 1.80; I3 2.67 -2.89 2.85; Mo(s) -0.80 0.12 -0.04; Si(s) 4.45 -0.88 0.05; Si(s) 1.66 -0.39 -0.15; Mo(s) 2.62 -2.83 -0.02; Mo(s) 3.47 1.63 -0.06"}}, "notes": ["Another path has a saddle in rev-vdW-DF2, at +0.37 eV from this top.", "In r²SCAN+rVV10 the top lies below the reactants or the products, so the barrier is only the rise to the higher of those."], "run_times": ["a search for a fragment's poses with the learned potential PET-MAD (87 atoms): 618 s on 16 vCPUs (Intel Xeon).", "a search for a step's saddles with the learned potential PET-MAD (87 atoms): 1,160 s on 16 vCPUs (Intel Xeon).", "rev-vdW-DF2 search for a saddle and its ends in our DFT code, with the learned potential PET-MAD choosing the steps, 2 runs (87 atoms): 381 to 1,287 s each on 16 vCPUs (AMD EPYC).", "rev-vdW-DF2 relaxation of a slab in our DFT code (84 atoms): 23 s on 16 vCPUs (AMD EPYC).", "rev-vdW-DF2 single point on a slab in our DFT code, with a search for lower electronic states, 3 runs (84 to 87 atoms): 35 to 720 s each on 16 vCPUs (AMD EPYC, Intel Xeon).", "r²SCAN+rVV10 single point on a slab in our DFT code, with a search for lower electronic states, 2 runs (84 to 87 atoms): 196 to 251 s each on 16 vCPUs (Intel Xeon).", "optB88-vdW single point on a slab in our DFT code, with a search for lower electronic states, 2 runs (84 to 87 atoms): 42 to 63 s each on 16 vCPUs (AMD EPYC, Intel Xeon).", "RPBE single point on a slab in our DFT code, with a search for lower electronic states, 2 runs (84 to 87 atoms): 37 to 101 s each on 16 vCPUs (AMD EPYC, Intel Xeon).", "searches for saddles and their ends with a learned potential, and not DFT (87 atoms): 25 s on one shared H100.", "rev-vdW-DF2 force constants of an adsorbate by finite differences in our DFT code (87 atoms): 212 s on 16 vCPUs (AMD EPYC)."]}